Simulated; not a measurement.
{"formula": "InAl2As3", "space_group": "Cc", "property": "Raman spectrum", "method": {"name": "harmonic modes at Γ, from force constants by displacements in r²SCAN+rVV10, and Born charges and Raman tensors by perturbation theory in r²SCAN, with Placzek's formula for a powder's areas at 532 nm and 300 K, off resonance", "program": "The DFT code, with our own scripts for the modes, their symmetries and their areas", "known_error": "In our tests on 40 insulators, half of 110 measured Raman lines were met within 1.4%, and nine in ten within 7%; the line of largest area was the one that is measured strongest in 8 of 10 crystals (whose spectra we took from memory), and no efficiency was set against a measured one."}, "notes": ["Strongest means of largest area. Widths aren't calculated, and a narrow line may stand taller.", "Stability away from Γ wasn't calculated.", "The remaining notes are on the crystal's structure and ground state.", "The gap in r²SCAN+rVV10 is typically 20 to 30% too narrow, by our tests."], "caution": "Some of these results are doubtful; see the notes after them.", "values": {"lines_allowed_by_symmetry": 33, "strongest_line_cm-1": 182, "strongest_line_percent_of_area": 26, "strongest_line_efficiency_1e-9_per_cm_per_sr": 710, "total_efficiency_1e-9_per_cm_per_sr": 2800, "lines": [{"frequency_cm-1": 57, "symmetry": "A″", "area_percent_of_strongest": "<1", "kinetic_energy_and_motion": "In 51%, As 43%"}, {"frequency_cm-1": 59, "symmetry": "A′", "area_percent_of_strongest": 2, "kinetic_energy_and_motion": "As 46%, In 46%"}, {"frequency_cm-1": 74, "symmetry": "A″", "area_percent_of_strongest": "<1", "kinetic_energy_and_motion": "In 48%, As 44%"}, {"frequency_cm-1": 80, "symmetry": "A′", "area_percent_of_strongest": 28, "kinetic_energy_and_motion": "As 53%, In 33%"}, {"frequency_cm-1": 92, "symmetry": "A′", "area_percent_of_strongest": 22, "kinetic_energy_and_motion": "As 57%, In 24%, Al 19%"}, {"frequency_cm-1": 101, "symmetry": "A″", "area_percent_of_strongest": 5, "kinetic_energy_and_motion": "As 62%, Al 20%, In 18%"}, {"frequency_cm-1": 110, "symmetry": "A″", "area_percent_of_strongest": 3, "kinetic_energy_and_motion": "As 52%, In 29%, Al 19%"}, {"frequency_cm-1": 116, "symmetry": "A′", "area_percent_of_strongest": 9, "kinetic_energy_and_motion": "As 60%, In 20%, Al 20%"}, {"frequency_cm-1": 128, "symmetry": "A′", "area_percent_of_strongest": 4, "kinetic_energy_and_motion": "As 66%, Al 22%"}, {"frequency_cm-1": 130, "symmetry": "A″", "area_percent_of_strongest": 1, "kinetic_energy_and_motion": "As 68%, Al 22%"}, {"frequency_cm-1": 182, "symmetry": "A′", "area_percent_of_strongest": 100, "kinetic_energy_and_motion": "As 88%"}, {"frequency_cm-1": 186, "symmetry": "A″", "area_percent_of_strongest": 2, "kinetic_energy_and_motion": "As 98%"}, {"frequency_cm-1": 196, "symmetry": "A″", "area_percent_of_strongest": "<1", "kinetic_energy_and_motion": "As 78%, In 16%"}, {"frequency_cm-1": 196, "symmetry": "A′", "area_percent_of_strongest": 10, "kinetic_energy_and_motion": "As 88%"}, {"frequency_cm-1": 197, "symmetry": "A″", "area_percent_of_strongest": 3, "kinetic_energy_and_motion": "As 75%, In 19%"}, {"frequency_cm-1": 207, "symmetry": "A′", "area_percent_of_strongest": 16, "kinetic_energy_and_motion": "As 59%, In 37%"}, {"frequency_cm-1": 214, "symmetry": "A″", "area_percent_of_strongest": 11, "kinetic_energy_and_motion": "As 71%, In 27%"}, {"frequency_cm-1": 215, "symmetry": "A″", "area_percent_of_strongest": 13, "kinetic_energy_and_motion": "As 69%, In 29%"}, {"frequency_cm-1": 216, "symmetry": "A′", "area_percent_of_strongest": 24, "kinetic_energy_and_motion": "As 72%, In 26%"}, {"frequency_cm-1": 221, "symmetry": "A″", "area_percent_of_strongest": 16, "kinetic_energy_and_motion": "As 76%, In 23%"}, {"frequency_cm-1": 222, "symmetry": "A′", "area_percent_of_strongest": 36, "kinetic_energy_and_motion": "As 70%, In 30%"}, {"frequency_cm-1": 327, "symmetry": "A″", "area_percent_of_strongest": 6, "kinetic_energy_and_motion": "Al 83%, As 17%; stretches Al–As"}, {"frequency_cm-1": 332, "symmetry": "A′", "area_percent_of_strongest": 3, "kinetic_energy_and_motion": "Al 76%, As 24%; stretches Al–As"}, {"frequency_cm-1": 333, "symmetry": "A′", "area_percent_of_strongest": 6, "kinetic_energy_and_motion": "Al 82%, As 18%; stretches Al–As"}, {"frequency_cm-1": 334, "symmetry": "A″", "area_percent_of_strongest": 2, "kinetic_energy_and_motion": "Al 82%, As 18%; stretches Al–As"}, {"frequency_cm-1": 338, "symmetry": "A″", "area_percent_of_strongest": "<1", "kinetic_energy_and_motion": "Al 81%, As 19%; stretches Al–As"}, {"frequency_cm-1": 347, "symmetry": "A′", "area_percent_of_strongest": 12, "kinetic_energy_and_motion": "Al 82%, As 18%; stretches Al–As"}, {"frequency_cm-1": 348, "symmetry": "A″", "area_percent_of_strongest": 3, "kinetic_energy_and_motion": "Al 84%, As 16%; stretches Al–As"}, {"frequency_cm-1": 351, "symmetry": "A′", "area_percent_of_strongest": 10, "kinetic_energy_and_motion": "Al 80%, As 20%; stretches Al–As"}, {"frequency_cm-1": 351, "symmetry": "A′", "area_percent_of_strongest": 10, "kinetic_energy_and_motion": "Al 81%, As 19%; stretches Al–As"}, {"frequency_cm-1": 354, "symmetry": "A″", "area_percent_of_strongest": 15, "kinetic_energy_and_motion": "Al 78%, As 22%; stretches Al–As"}, {"frequency_cm-1": 359, "symmetry": "A′", "area_percent_of_strongest": 11, "kinetic_energy_and_motion": "Al 73%, As 27%; stretches Al–As"}, {"frequency_cm-1": 363, "symmetry": "A″", "area_percent_of_strongest": 1, "kinetic_energy_and_motion": "Al 85%; stretches Al–As"}], "optical_modes_by_where_symmetry_allows_them": {"Raman and infrared": "16A′ + 17A″"}, "mean_electronic_permittivity": 9.2}, "structure": {"cell": {"a": 7.094, "b": 12.305, "c": 7.089, "beta": 109.35}, "sites": [["In", "4a", 0, 0.0863, 0], ["Al", "4a", 0.0007, 0.2534, 0.5007], ["Al", "4a", 0.0005, 0.4172, 1.0001], ["As", "4a", 0.1076, 0.4178, 0.3676], ["As", "4a", 0.1329, 0.2605, 0.8694], ["As", "4a", 0.1367, 0.0926, 0.3902]], "relaxed_in": "r²SCAN+rVV10", "starting_structure": "a calculated one from the Alexandria database"}, "ground_state": {"method": "r²SCAN+rVV10", "program": "dft", "energy_above_hull_meV_per_atom": 3, "magnetic_order": "none"}, "notes_on_the_results": {"notes": ["With a least direct gap of only 1.74 eV in r²SCAN+rVV10, the Raman strengths are rough, and in our test a gap of 1.2 eV gave ZnO the wrong strongest line. They grow fast as a gap narrows, so any error in the gap shows in them, and a laser of 2.33 eV that is near the real gap, or above it, gives other strengths, by resonance.", "Polar modes are given at their transverse frequencies, with only the Raman area that is scattered within about 15 cm⁻¹ of those. Their longitudinal and oblique waves scatter at other frequencies, up to 384 cm⁻¹, and are left out of the lines, the total and the shares."]}, "run_times": {"this_property": ["r²SCAN+rVV10 finite-difference Γ-point phonons with their ground state (12 atoms, 60 k-points): 21 min on 16 vCPUs (Intel Xeon).", "r²SCAN DFPT permittivity and Born charges with their ground state, 2 runs (12 atoms): 2.9 min (60 k-points, 144-point k-mesh for the field's response in a reduced basis) and 11 min (6×6×6 k-mesh, 10×10×10 k-mesh for the field's response in a reduced basis) on 16 vCPUs (AMD EPYC).", "r²SCAN DFPT Raman tensors and χ⁽²⁾ with their ground state (12 atoms, 4×4×4 k-mesh, 10×10×10 k-mesh for the field's response in a reduced basis): 87 min on 16 vCPUs (AMD EPYC).", "Together these used 32 vCPU-hours."]}}